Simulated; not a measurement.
{"formula": "TlAgO2", "space_group": "R-3m", "property": "orbital make-up of the electronic states", "method": {"name": "r²SCAN, with Löwdin's projections of the states", "program": "our DFT code", "known_error": "In our tests on 61 crystals, our DFT code and VASP agreed within 0.05 eV on a centre and 1 point on a share nine times in ten, but another choice of orbitals often changes a share by 10 to 60% of itself, and typically moves a centre by 0.1 eV, or by 0.3 for an early metal's d and 0.7 for a metal's p."}, "notes": ["Our DFT code projects the states on free atoms' orbitals, made orthogonal by Löwdin's method, and our own script averages over energy, so counts and shares are approximate.", "A shell's centre is the mean energy of the middle 80% of its filled states, over all its element's atoms, and its marks are the means around their 10% and 90% points. Its count includes its share of the bonds, so a formally empty shell has one too.", "What a shell has below the lowest energy that is counted, as in the 2s bands of N, O and F, is left out, so its count can be short.", "Energies are from the Fermi level, and states are counted down to −12 eV, or −17 for Tl 6s. A shell may have gaps between its marks, so its centre is a mean and needn't be a level. Weight in a distant band can pull a mark far out, and the centre too.", "Densities of states are of both spins, and are converged to about 5%, except beside narrow peaks and in dips. Those at the Fermi level are averaged over about 0.1 eV, so beside a steep edge they take in its tail.", "The rest of the states lies in shells that aren't named, such as most elements' outer s, or in no orbital, as between the atoms. Most metals' empty p shells aren't projected on, so their neighbours' counts and shares take in part of that weight.", "These states are calculated without spin–orbit coupling, which would split Tl 6p.", "The remaining notes are on the crystal's structure and ground state.", "r²SCAN puts Cu's and Ag's filled d levels too high, so such a compound's gap is typically 0.8 to 1.5 eV too narrow, and can close."], "caution": "Some of these results are doubtful; see the notes after them.", "values": {"filled_shells": {"Tl 6s": {"electrons_per_atom": 0.8, "centre_eV": -5.81, "lower_mark_eV": -6.3, "upper_mark_eV": -3.1}, "Tl 6p": {"electrons_per_atom": 0.7, "centre_eV": -3.49, "lower_mark_eV": -6.1, "upper_mark_eV": -1.5}, "Ag 4d": {"electrons_per_atom": 9.7, "centre_eV": -2.64, "lower_mark_eV": -4.1, "upper_mark_eV": -1.0}, "O 2p": {"electrons_per_atom": 5.0, "centre_eV": -2.96, "lower_mark_eV": -6.3, "upper_mark_eV": -0.8}}, "states_at_the_fermi_level_per_eV_per_atom": 0.13, "mean_states_per_eV_per_atom_in_ranges_from_the_fermi_level": {"−1.5 to 0 eV": 0.74, "−0.3 to 0 eV": 0.44, "0 to 0.3 eV": 0.028, "0 to 1.5 eV": 0.04}, "shares_at_the_fermi_level_percent": {"Ag 4d": 45, "O 2p": 37, "Tl 6s": 1, "the rest": 16}, "states_at_the_fermi_level_per_eV_per_atom_of_its_element": {"Tl 6s": 0.007, "Tl 6p": 0.001, "Ag 4d": 0.23, "O 2p": 0.094}}, "structure": {"cell": {"a": 3.427, "c": 19.199}, "sites": [["Tl", "3a", 0, 0, 0], ["Ag", "3b", 0, 0, 0.5], ["O", "6c", 0, 0, 0.3921]], "relaxed_in": "r²SCAN", "starting_structure": "a calculated one from the Materials Cloud three-dimensional crystals database, as copied in the data set Massive Atomic Diversity"}, "ground_state": {"method": "r²SCAN", "program": "our DFT code", "energy_above_hull_meV_per_atom": 0, "magnetic_order": "none"}, "notes_on_the_results": {"notes": ["Averaged over about 0.1 eV, the curve that gives the ranges' means has 0.270 at its own Fermi level, so the figures at the Fermi level depend much on how the states are smeared and sampled.", "Within 1.5 eV of the Fermi level the density of states, per eV and atom and averaged over about 0.1 eV, is highest (0.90) at −1.20 eV. Within 1.5 eV of the Fermi level it is lowest (0.019) at +0.25 eV."]}, "run_times": {"this_property": ["Our DFT code, r²SCAN single point with density of states (4 atoms, 12×12×12 k-mesh, 22×22×22 k-mesh for the density of states): 11 s on 16 vCPUs (AMD EPYC)."]}}